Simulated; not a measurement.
{"formula": "BaNiIn2", "space_group": "Cmcm", "property": "electric field gradients and quadrupole couplings", "method": {"name": "r²SCAN", "program": "our DFT code", "known_error": "In our tests on 74 crystals, 83 quadrupole couplings of various elements lay typically 10% from the measured ones, and within 25% four times in five, though small ones can be far off."}, "notes": ["The gradients are for atoms at rest. Vzz is the tensor's principal value of largest size. A coupling is the size of eQVzz/h, for the isotope's tabulated quadrupole moment Q (Stone, IAEA, INDC(NDS)-0833, 2021).", "Spin–orbit coupling is left out, which can move the gradients at and beside In. In our tests it moved some heavy elements' by next to nothing, and Bi's in Bi₂Se₃ by over half.", "The gradient at Ni is less sure than the known error says. In our repeats of gradients over 0.3 × 10²¹ V/m² that passed our other checks, our DFT code's and VASP's sizes differed by over a quarter at 17 of 48 sites of Ni and 12 of 44 of Ir, against 4% of all others."], "caution": "Some of these results are doubtful; see the notes after them.", "values": {"sites": {"Ba": {"Vzz_1e21_V_per_m2": 10.9, "asymmetry": 0.56, "isotope": "137Ba", "quadrupole_coupling_size_MHz": 61.9, "highest_NQR_line_MHz": 32.6}, "Ni": {"Vzz_1e21_V_per_m2": -1.89, "asymmetry": 0.8, "isotope": "61Ni", "quadrupole_coupling_size_MHz": 7.4, "highest_NQR_line_MHz": 4.08}, "In": {"Vzz_1e21_V_per_m2": 9.19, "asymmetry": 0.14, "Vzz_axis": "along b", "isotope": "115In", "quadrupole_coupling_size_MHz": 172, "highest_NQR_line_MHz": 28.5}}}, "structure": {"cell": {"a": 4.423, "b": 12.078, "c": 7.761}, "sites": [["Ba", "4c", 0, 0.0417, 0.25], ["Ni", "4c", 0, 0.7741, 0.25], ["In", "8f", 0, 0.3252, 0.0579]], "relaxed_in": "r²SCAN", "starting_structure": "a calculated one from the Alexandria database"}, "ground_state": {"method": "r²SCAN", "program": "our DFT code", "energy_above_hull_meV_per_atom": 93, "magnetic_order": "none"}, "notes_on_the_results": {"notes": ["Among the atoms of In, Vzz lies along 2 different directions.", "By Löwdin's projections, In's p orbital along the axis of Vzz holds 0.70 electrons, and the two across it 0.76 each on average. These counts move charge from anions to cations, so they compare only between sites with like neighbours, and to about 0.03 electron. In our tests an imbalance of under 0.2 electron followed the gradient poorly.", "At Ba and Ni, a coarser mesh of k-points may change the gradient by up to a quarter, or by 0.04 × 10²¹ V/m² where it is small.", "Where the asymmetry is near 1, Vzz's sign and axis say little."]}, "run_times": {"this_property": ["Our DFT code, r²SCAN single point with electric field gradients, 2 runs (8 atoms): 13 s (864 k-points) and 50 s (1,920 k-points) on 16 vCPUs.", "Our DFT code, r²SCAN single point (8 atoms, 480 k-points): 37 s on 4 vCPUs (Intel Xeon).", "Together these used 19 vCPU-minutes."]}}